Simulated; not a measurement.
{"formula": "ThO2", "space_group": "Fm-3m", "property": "an insulator's optical gap, which is its quasiparticle gap less the exciton's binding", "method": {"name": "G₀W₀ with the Bethe–Salpeter equation, starting from the crystal as relaxed in r²SCAN", "program": "dft", "as_run": ["Optical gap by G₀W₀ and the Bethe–Salpeter equation, in the DFT code, from r²SCAN's states on its structure from r²SCAN. Spin–orbit coupling, phonons and the ions' screening are left out. G₀W₀'s gap includes the effect of the self-energy's off-diagonal terms."], "by_quantity": ["optical gap: G₀W₀ and the Bethe–Salpeter equation, for the lowest exciton, which may be dark or indirect; estimated for the indirect exciton, with the direct one at 6.03 eV"], "in_general": "The lowest singlet exciton's binding energy is taken off G₀W₀'s gap from r²SCAN. Spin–orbit coupling, phonons and the ions' screening are left out. The result missed 45 measured optical gaps above 3 eV by 0.4 eV on average, against HSE06's 0.8. It averaged 0.3 eV too low above 5 eV. Those tests extrapolated the basis, where this calculation takes the DFT code's correction for it, and their errors needn't hold where compact d or f levels form a band edge. None of these tests had the self-energy's off-diagonal terms. The DFT code calculates the quasiparticle levels and solves the equation. Our own scripts extrapolate both in k-points, apply the DFT code's correction for the incomplete basis and the effect of its off-diagonal terms, subtract the binding from the gap, and use the Wannier–Mott formula for an exciton that is too wide.", "caveats": ["No parameter was fitted to measurement, but r²SCAN is G₀W₀'s usual start here because it came nearest to measured gaps in tests, which may have included this crystal."]}, "caution": "Some of these results are doubtful; see the notes after them.", "structure": {"cell": {"a": 5.602}, "sites": [["Th", "4a", 0, 0, 0], ["O", "8c", 0.25, 0.25, 0.25]], "relaxed_in": "r²SCAN", "starting_structure": "a measured one from the Crystallography Open Database"}, "values": {"optical_gap_by_G₀W₀_and_the_Bethe–Salpeter_equation_in_eV": "5.94 (estimated for the indirect exciton, with the direct one at 6.03 eV)", "energy_of_the_lowest_direct_exciton_by_G₀W₀_and_the_Bethe–Salpeter_equation_in_eV": 6.03, "excess_of_the_least_direct_gap_over_the_band_gap_by_G₀W₀_before_the_exciton_in_eV": 0.09, "binding_energy_of_the_exciton_that_the_optical_gap_counts_in_eV": 0.59, "band_gap_by_G₀W₀_before_the_exciton_in_eV": 6.53, "is_found_to_have_a_dark_or_weak_lowest_exciton_with_no_bright_line_within_0.4_eV_(counted_as_no_if_its_brightness_isn't_calculated)": false}, "notes_on_the_results": {"notes": ["Optical gap by G₀W₀ and the Bethe–Salpeter equation, in the DFT code, from r²SCAN's states on its structure from r²SCAN. Spin–orbit coupling, phonons and the ions' screening are left out. G₀W₀'s gap includes the effect of the self-energy's off-diagonal terms.", "Band gap by G₀W₀: 6.53 eV, indirect, from a point near k = (0.52, 0.52, 0) to a point near k = (0.66, 0.66, 0). At their nearest, the two edges' k-points lie 0.22 Å⁻¹ apart. The least direct gap is 6.62 eV, at a point near k = (0.6, 0.6, 0). Here k is in the reciprocal axes of the conventional cell. The band gap includes +0.11 eV from the DFT code's correction for its incomplete basis, and −0.15 eV from the self-energy's off-diagonal terms, which let the bands mix. The Bethe–Salpeter equation is solved without either, and the binding energy is then adjusted by a rough estimate of their effect.", "On r²SCAN's bands, all moved by one shift, the equation binds the lowest singlet exciton by 0.64 eV below the least direct gap, with an electronic permittivity of 4.21 in the random-phase approximation, after numerical corrections to the 0.61 and 0.61 eV that meshes of 216 and 512 k-points give. On G₀W₀'s own levels, by a run on a coarse mesh, that becomes 0.59 eV.", "The lowest singlet (3 states alike) is dark, with an oscillator strength under 0.0001 per nm³. It sets the optical gap all the same, since it can still absorb a little, by itself or with a phonon. The first bright line lies about 186 meV above it.", "Optical gap: 5.94 eV, with a numerical error of about 0.34 eV. That error's share from the basis isn't measured for this crystal, but is taken as 40% of G₀W₀'s correction for it, and at least 0.25 eV. The optical gap is an estimate of the indirect exciton's energy. Only the direct exciton is calculated, which lies at 6.03 eV, and the indirect one is taken to be bound as strongly. A compact exciton gains less from an indirect gap, so the real edge may lie somewhat higher. Light makes an indirect exciton only with a phonon, so absorption begins weakly.", "r²SCAN can mix the empty f levels of Th with the d levels, which the off-diagonal terms can undo. Any remark on the bands' order is for the states before they mix.", "The compact f levels of Th converge very slowly with the basis in GW, so where they form a band edge, the gap rests on the DFT code's correction for that basis, and may be off by a few tenths of an eV. Spin–orbit coupling changes r²SCAN's gap by under 0.02 eV, which isn't included.", "The self-energy's off-diagonal terms, which G₀W₀ usually leaves out, are included here. They change its band gap by −0.15 eV, and that figure may be off by an amount that isn't measured for this crystal. But for Th their effect is less sure, and may be overstated."], "on_the_method": {"caveats": ["The optical gap is an estimate of the indirect exciton's energy.", "The compact f levels of Th converge very slowly with the basis in GW, so where they form a band edge, the gap rests on the DFT code's correction for that basis, and may be off by a few tenths of an eV.", "The self-energy's off-diagonal terms, which G₀W₀ usually leaves out, are included here. They change its band gap by −0.15 eV, and that figure may be off by an amount that isn't measured for this crystal. But for Th their effect is less sure, and may be overstated."], "uncertainty_of_the_calculation": {"optical gap": "0.34 eV"}}}, "run_times": {"this_calculation": ["G₀W₀@r²SCAN quasiparticle energies with their ground state, 2 runs (3 atoms, 112 bands, 100 eV screening cutoff): 6 s (4×4×4 k-mesh) and 8 s (5×5×5 k-mesh) on 4 vCPUs (Intel Xeon).", "G₀W₀@r²SCAN quasiparticle energies without the basis correction, with their ground state (3 atoms, 5×5×5 k-mesh, 112 bands, 100 eV screening cutoff): 13 s on 4 vCPUs (Intel Xeon).", "G₀W₀@r²SCAN quasiparticle energies with the basis correction, with their ground state (3 atoms, 5×5×5 k-mesh, 98 bands, 101 eV screening cutoff): 42 s on 4 vCPUs (Intel Xeon).", "G₀W₀@r²SCAN quasiparticle energies with the basis correction and off-diagonal terms, with their ground state (3 atoms, 5×5×5 k-mesh, 120 bands, 101 eV screening cutoff): 73 s on 4 vCPUs (Intel Xeon).", "r²SCAN single point with band energies, 5 runs (3 atoms): from 4 s (6×6×6 k-mesh, bands at 12 k-points) to 5 s (1,024 k-points, bands at 53 k-points) on 4 vCPUs, summing to 21 s.", "r²SCAN DFPT permittivity and Born charges with their ground state (3 atoms, 7×7×7 k-mesh): 4 s on 4 vCPUs (AMD EPYC).", "BSE@r²SCAN singlet and triplet excitons with their ground state and RPA screening, 5 runs (3 atoms): from 3 s (5×5×5 k-mesh, 5 valence and 6 conduction bands, 35 empty bands in the screening, 50 eV screening cutoff) to 19 s (8×8×8 k-mesh, 5 valence and 6 conduction bands, 35 empty bands in the screening, 50 eV screening cutoff) on 16 vCPUs, summing to 43 s.", "BSE@G₀W₀@r²SCAN singlet exciton with its quasiparticle energies and ground state (3 atoms, 6×6×6 k-mesh, 5 valence and 6 conduction bands, 100 empty bands in the screening, 100 eV screening cutoff): 84 s on 16 vCPUs (Intel Xeon).", "r²SCAN+SOC single point with band energies (3 atoms, 6×6×6 k-mesh, with a search for the band edges over many further k-points): 4 s on 4 vCPUs (AMD EPYC).", "Together these used 45 vCPU-minutes."]}}